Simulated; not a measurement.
{"formula": "NaGeO(PO4)", "space_group": "C2/c", "property": "refractive index and optical absorption", "method": {"name": "r²SCAN by independent particles, moved to HSE06's gap, without excitons, local fields, phonons or spin–orbit coupling", "program": "dft", "known_error": "In our tests on 54 crystals with direct gaps over 1.2 eV, it missed the refractive index measured below the gap by 3% on average, while Abbe numbers were about a quarter too high, and absorption near the edge was often only half the measured."}, "notes": ["The remaining notes are on the crystal's structure and ground state.", "The gap in r²SCAN is typically 20 to 30% too narrow, by our tests."], "structure": {"cell": {"a": 6.476, "b": 8.408, "c": 6.646, "beta": 114.08}, "sites": [["Na", "4e", 0, 0.3333, 0.25], ["Ge", "4a", 0, 0, 0], ["P", "4e", 0, 0.6825, 0.25], ["O", "4e", 0, 0.0729, 0.25], ["O", "8f", 0.0997, 0.2115, 0.6212], ["O", "8f", 0.1833, 0.4274, 0.9109]], "relaxed_in": "r²SCAN", "starting_structure": "a calculated one from the Alexandria database"}, "values": {"refractive_index_at_long_wavelengths": 1.7, "electronic_permittivity": 2.89, "refractive_index_at_589_nm": 1.71, "refractive_index_at_589_nm_by_polarisation": {"nearly perpendicular to the bc plane": 1.7, "along b": 1.72, "at 7° from c": 1.73}, "birefringence_at_long_wavelengths": 0.032, "birefringence_at_589_nm": 0.032, "abbe_number": 68, "onset_of_direct_absorption_at_1_per_μm_eV": 6.09, "onset_above_band_gap_eV": 0.43, "onset_of_direct_absorption_at_10_per_μm_eV": 6.94, "direct_absorption_at_589_nm_per_μm": 0, "efficiency_of_an_ideal_solar_cell_0.5_μm_thick_by_direct_absorption_percent": 0.0}, "ground_state": {"method": "r²SCAN", "program": "dft", "energy_above_hull_meV_per_atom": 0, "magnetic_order": "none"}, "notes_on_the_results": {"notes": ["Every transition is moved up by 1.24 eV, which makes the least direct gap 5.81 eV, as in HSE06. The band gap in HSE06 is 5.66 eV, and without phonons nothing is absorbed between the two.", "The transition across r²SCAN's least direct gap, at Γ, is forbidden or nearly so: its Kane energy 2|p|²/m is under 0.01 eV. The first transition at that point whose mean Kane energy is 1 eV or more lies 0.23 eV higher.", "Some polarisation reaches 1 per μm at 6.04 eV, and at 6.56 eV all of them do, a spread of 0.53 eV. The first polarisation lies at 37° from a and the last at 6° from c, 83° apart.", "Up to 13 eV, the mean ε₂, smoothed by 0.1 eV, has peaks of 1.2 at 8.1 eV and 4.1 at 12.1 eV.", "The onsets share the error of HSE06's gap. In our tests on crystals other than halides to which it gave 4 to 6 eV, HSE06 missed 14 measured band gaps by 0.4 eV on average, nearly always too narrow, and 28 edges of absorption by as much, either way."]}, "run_times": {"this_property": ["HSE06 single point with band energies (16 atoms, 45 k-points, bands at 5 k-points): 8 s on 16 vCPUs (AMD EPYC).", "r²SCAN single point with independent-particle optics (16 atoms, 96 k-points, 48-point k-mesh for the optics, 99 bands, k·p interpolation between the k-points): 18 s on 4 vCPUs (AMD EPYC).", "r²SCAN single point with independent-particle optics (16 atoms, 96 k-points, 1 k-point for the optics, 28 empty bands): 10 s on 4 vCPUs (AMD EPYC).", "Together these used 4.0 vCPU-minutes."]}}